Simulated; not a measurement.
{"formula": "Ca2GaGeN", "space_group": "P2_1/m", "property": "lattice thermal conductivity", "of": {"temperature_K": 600}, "method": {"name": "the phonons' Boltzmann equation with three-phonon, four-phonon and isotope scattering, and wave-like tunnelling between branches, on forces from r²SCAN", "program": "The DFT code, phono3py 4.13 and FourPhonon 1.3, with our own scripts for the force constants", "known_error": "In our test of r²SCAN near 300 K on 7 crystals with such strongly damped phonons, it was typically a factor of 1.4 from the measured value, and mostly too low."}, "notes": ["The crystal is taken as perfectly ordered, and any mixing of its elements on one kind of site, as in a solid solution, would usually lower the conductivity, and greatly if their masses differ widely.", "The conductivity is a mean over directions, for the perfect lattice as it is at 0 K, whether or not that survives to this temperature.", "The force constants were fitted to the forces in 142 randomly displaced supercells, without the long-range forces of Born charges, for which the crystal's gap in r²SCAN is too narrow.", "The strongest bonds set the cubic forces' share, which says little of a loosely held atom.", "The carriers' medians are weighted by the heat that each mode carries, and that of the free path needn't be the product of the other two. These medians follow whichever modes still carry the heat, so more scattering can raise them.", "The carriers' speed along a direction is only its part that way, and the figures that name no direction are of the mean.", "Branches are counted from the lowest at each wavevector.", "The phonons' mesh has 945 wavevectors, and a listed mode's share of the heat is that of all its equivalent wavevectors together. The modes nearest Γ also stand for the longer waves that the mesh misses, so their shares, and those of the lowest frequencies, depend on the mesh.", "Tunnelling between branches is in the conductivity, and is left out of the shares of the heat and of the medians.", "An element's sites are numbered in the order in which the structure lists them.", "Wavevectors q are in the reciprocal axes of the conventional cell."], "caution": "Some of these results are doubtful; see the notes after them.", "structure": {"cell": {"a": 6.644, "b": 3.91, "c": 8.175, "beta": 108.13}, "sites": [["Ca", "2e", 0.1799, 0.25, 0.3725], ["Ca", "2e", 0.1942, 0.25, 0.9673], ["Ga", "2e", 0.5327, 0.25, 0.7516], ["Ge", "2e", 0.6879, 0.25, 0.3017], ["N", "2e", 0.8307, 0.25, 0.8303]], "relaxed_in": "r²SCAN", "starting_structure": "a calculated one, made by putting other elements into a structure from the Materials Project or the Crystallography Open Database and relaxing it with the learned potential PET-OMat"}, "values": {"conductivity_W_per_m_K": 1.8, "conductivity_by_axis_W_per_m_K": {"a": 2.0, "b": 2.3, "c": 1.1}, "principal_conductivities_W_per_m_K": [1.1, 2.1, 2.3], "isotopically_pure_conductivity_W_per_m_K": 1.9, "conductivity_in_100_nm_grains_W_per_m_K": 1.4, "conductivity_by_axis_within_one_100_nm_grain_W_per_m_K": {"a": 1.5, "b": 1.9, "c": 0.82}, "frequency_below_which_heat_is_carried_in_100_nm_grains_cm-1": {"50%": 61, "90%": 144}, "percent_of_heat_by_the_lowest_three_branches_in_100_nm_grains": 70, "lattice_thermal_diffusivity_mm2_per_s": 0.93, "isochoric_heat_capacity_MJ_per_m3_K": 1.99, "heat_carriers": {"median_free_path_nm": 20, "median_speed_km_per_s": 2.9, "median_lifetime_ps": 6.0, "percent_of_heat_capacity_that_carries_half_the_heat": 0.56}, "heat_carriers_along_the_best_direction": {"median_speed_km_per_s": 2.2, "median_lifetime_ps": 3.8, "percent_of_heat_capacity_that_carries_half_the_heat": 0.59}, "heat_carriers_along_the_worst_direction": {"median_speed_km_per_s": 2.0, "median_lifetime_ps": 9.3, "percent_of_heat_capacity_that_carries_half_the_heat": 0.15}, "frequency_below_which_heat_is_carried_cm-1": {"50%": 49, "90%": 120}, "percent_of_heat_by_frequency_cm-1": {"0 to 20": 6, "20 to 40": 32, "40 to 60": 23, "60 to 80": 15, "80 to 100": 10, "100 to 120": 4, "120 to 140": 2, "140 to 160": 1, "160 to 180": 1, "180 to 200": 1, "over 200": 5}, "percent_of_heat_by_branch": {"1": 23, "2": 27, "3": 27, "4": 6, "5": 4, "6": 2, "7 to 30": 11}, "modes_that_carry_the_most_heat": [{"branch": 3, "at": "q = (1/9, 0, 0)", "equivalent_wavevectors": 2, "frequency_cm-1": 34, "speed_km_per_s": 5.7, "lifetime_ps": 21, "percent_of_heat": 3.3}, {"branch": 3, "at": "q = (1/9, 0, −1/7)", "equivalent_wavevectors": 2, "frequency_cm-1": 34, "speed_km_per_s": 5.0, "lifetime_ps": 26, "percent_of_heat": 3.3}, {"branch": 3, "at": "q = (0, 1/15, 0)", "equivalent_wavevectors": 2, "frequency_cm-1": 35, "speed_km_per_s": 6.1, "lifetime_ps": 17, "percent_of_heat": 3.0}, {"branch": 1, "at": "q = (1/9, 0, 0)", "equivalent_wavevectors": 2, "frequency_cm-1": 19, "speed_km_per_s": 3.2, "lifetime_ps": 54, "percent_of_heat": 2.6}, {"branch": 3, "at": "q = (0, 0, 1/7)", "equivalent_wavevectors": 2, "frequency_cm-1": 30, "speed_km_per_s": 5.1, "lifetime_ps": 20, "percent_of_heat": 2.5}, {"branch": 3, "at": "q = (1/9, 1/15, 0)", "equivalent_wavevectors": 4, "frequency_cm-1": 49, "speed_km_per_s": 5.7, "lifetime_ps": 8.8, "percent_of_heat": 2.4}, {"branch": 2, "at": "q = (0, 1/15, 1/7)", "equivalent_wavevectors": 4, "frequency_cm-1": 29, "speed_km_per_s": 3.4, "lifetime_ps": 22, "percent_of_heat": 2.1}, {"branch": 2, "at": "q = (0, 1/15, 0)", "equivalent_wavevectors": 2, "frequency_cm-1": 21, "speed_km_per_s": 3.7, "lifetime_ps": 30, "percent_of_heat": 2.0}], "heat_capacity_weighted_anharmonic_linewidth_percent_of_frequency": 5.2, "cubic_forces_at_classical_thermal_displacements_percent_of_harmonic": 26, "four_phonon_percent_of_heat_carrying_phonons_scattering": 10, "tunnelling_percent_of_conductivity": 13}, "ground_state": {"method": "r²SCAN", "program": "dft", "energy_above_hull_meV_per_atom": 0, "magnetic_order": "none"}, "notes_on_the_results": {"notes": ["The direction of the lowest principal value lies 1° from c.", "The conductivity would be 12% higher without four-phonon scattering, and unchanged in the relaxation-time approximation.", "Our own correction for the longest sound waves, which phono3py's mesh samples poorly, gives 13% of the conductivity.", "The grains' walls are taken to scatter every phonon. The conductivity in grains includes 0.23 W/(m K) of tunnelling, which was calculated again with the walls' scattering added to the modes' widths. The values by axis within one grain include tunnelling.", "Tunnelling isn't calculated again for the mean values without four-phonon scattering and with one isotope of each element, but is held at 0.23 W/(m K).", "By the fitted force constants, the lowest optical mode at Γ is 71 cm⁻¹, with 60% of its kinetic energy on Ga, 21% on Ca (17% on Ca1) and 17% on Ge; and the lowest mode of the waves that double the cell, at q = (0, 0, 1/2), is 47 cm⁻¹, moving the atoms mostly along a, with 41% of its kinetic energy on Ga, 28% on Ge and 26% on Ca (16% on Ca2 and 11% on Ca1). A mode can be low because its atoms are heavy, so these shares needn't show which atom is held most loosely.", "At 600 K its phonons are strongly damped. Heat then also shifts their frequencies, which is left out, and can change the value by a third or more.", "A separate calculation of its harmonic spectrum, by frozen waves, found no imaginary mode at its own wavevectors.", "The remaining notes are on the crystal's structure and ground state.", "In r²SCAN, a gap as narrow as this crystal's is often half the real one, or less."]}, "run_times": {"this_property": ["Drawing of randomly displaced supercells: 2 s on 4 vCPUs (AMD EPYC).", "r²SCAN single point, 146 runs: from 11 s (30 atoms, 36 k-points) to 48 s (50 atoms, 48 k-points) on 16 vCPUs, summing to 58 min.", "phono3py and FourPhonon, phonon Boltzmann transport with three-phonon scattering and randomly sampled four-phonon processes, after a fit of force constants to given forces (10 atoms, 945 three-phonon q-points): 4.8 min on 16 vCPUs (AMD EPYC).", "Together these used 17 vCPU-hours."]}}